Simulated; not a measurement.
{"formula": "Li4MgPt2Zn", "space_group": "P-4m2", "property": "electric field gradients and quadrupole couplings", "method": {"name": "r²SCAN", "program": "dft", "known_error": "These runs use's own PAW data, which differ from the ground state's."}, "notes": ["The gradients are for atoms at rest. Vzz is the tensor's principal value of largest size. A coupling is the size of eQVzz/h, for the isotope's tabulated quadrupole moment Q (Stone, IAEA, INDC(NDS)-0833, 2021). A site's number counts its element's sites in the structure's order.", "Spin–orbit coupling is left out, which can move the gradients at and beside Pt. In our tests it moved some heavy elements' by next to nothing, and Bi's in Bi₂Se₃ by over half.", "We haven't compared a gradient at Pt with measurement, so the known error doesn't cover it."], "caution": "Some of these results are doubtful; see the notes after them.", "structure": {"cell": {"a": 4.282, "c": 6.262}, "sites": [["Li", "1a", 0, 0, 0], ["Li", "1c", 0.5, 0.5, 0.5], ["Li", "2g", 0, 0.5, 0.2706], ["Mg", "1b", 0.5, 0.5, 0], ["Pt", "2g", 0, 0.5, 0.7377], ["Zn", "1d", 0, 0, 0.5]], "relaxed_in": "r²SCAN", "starting_structure": "a calculated one from the Open Quantum Materials Database"}, "values": {"sites": {"Li1": {"Vzz_1e21_V_per_m2": -0.01}, "Li2": {"Vzz_1e21_V_per_m2": -0.01}, "Li3": {"Vzz_1e21_V_per_m2": -0.04, "asymmetry": 0.08, "isotope": "7Li", "quadrupole_coupling_size_MHz": 0.042, "highest_NQR_line_MHz": 0.021}, "Mg": {"Vzz_1e21_V_per_m2": -0.21, "asymmetry": 0.0, "isotope": "25Mg", "quadrupole_coupling_size_MHz": 1.03, "highest_NQR_line_MHz": 0.309}, "Pt": {"Vzz_1e21_V_per_m2": 5.68, "asymmetry": 0.53, "Vzz_axis": "at right angles to c"}, "Zn": {"Vzz_1e21_V_per_m2": 0.13, "asymmetry": 0.0, "isotope": "67Zn", "quadrupole_coupling_size_MHz": 0.394, "highest_NQR_line_MHz": 0.118}}}, "ground_state": {"method": "r²SCAN", "program": "dft", "energy_above_hull_meV_per_atom": 5, "magnetic_order": "none"}, "notes_on_the_results": {"notes": ["By Löwdin's projections in the DFT code, Pt's d orbitals hold 9.51 electrons, and dxy + dx²−y² − (dxz + dyz)/2 − dz² is −0.02, with z along the axis of Vzz. These counts move charge from anions to cations, so they compare only between sites with like neighbours, and to about 0.03 electron. A positive imbalance makes Vzz more positive, but uneven p orbitals, which aren't counted, often outweigh it.", "The gradient at Pt is what is left of large parts that cancel.", "At Li1, Li2, Li3, Mg and Zn, a coarser mesh of k-points may change the gradient by up to a quarter, or by 0.04 × 10²¹ V/m² where it is small.", "At Li1 the asymmetry comes out as 0.00, and 7Li's coupling and highest NQR line as 0.0088 and 0.0044 MHz. Only Vzz is given as a value, and it shows only that the gradient is near zero, since in a metal so small a one may be mostly the k-mesh's noise.", "At Li2 the asymmetry comes out as 0.00, and 7Li's coupling and highest NQR line as 0.005 and 0.0025 MHz. Only Vzz is given as a value, and it shows only that the gradient is near zero, since in a metal so small a one may be mostly the k-mesh's noise."]}, "run_times": {"this_property": ["r²SCAN single point with electric field gradients (8 atoms, 3,528 k-points): 95 s on 4 vCPUs (Intel Xeon).", "r²SCAN single point with electric field gradients on a coarser k-mesh as a check (8 atoms, 1,620 k-points): 47 s on 4 vCPUs (Intel Xeon).", "r²SCAN single point (8 atoms, 720 k-points): 21 s on 4 vCPUs (Intel Xeon).", "Together these used 11 vCPU-minutes."]}}